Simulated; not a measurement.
{"formula": "Cs2K2B10O17", "space_group": "C2/c", "property": "effective masses", "method": {"name": "r²SCAN without spin–orbit coupling or phonons, as the bare bands' conductivity masses, averaged over each edge's carriers at 300 K", "program": "The DFT code and BoltzTraP2 26.3.1", "known_error": "We have no test on bands as narrow as its holes', whose masses depend strongly on the functional, and whose real carriers often hop as small polarons, while in our tests the electrons' masses of 12 semiconductors were 8% off HSE06's."}, "notes": ["A carrier's mass is the harmonic mean over directions.", "The distance to the next band is the least at one k-point, among the states within 0.1 eV of the edge.", "Coordinates of k are in the reciprocal axes of the conventional cell.", "The remaining notes are on the crystal's structure and ground state.", "The gap in r²SCAN is typically 20 to 30% too narrow, by our tests."], "structure": {"cell": {"a": 22.741, "b": 6.627, "c": 11.321, "beta": 103}, "sites": [["Cs", "8f", 0.058, 0.1916, 0.0954], ["K", "8f", 0.2292, 0.0801, 0.1728], ["B", "8f", 0.0519, 0.3189, 0.7342], ["B", "8f", 0.1362, 0.3171, 0.6294], ["B", "8f", 0.1458, 0.1513, 0.8377], ["B", "8f", 0.1525, 0.2084, 0.4262], ["B", "8f", 0.1681, 0.4422, 0.9855], ["O", "4e", 0, 0.5853, 0.25], ["O", "8f", 0.0731, 0.366, 0.6347], ["O", "8f", 0.0794, 0.1837, 0.8193], ["O", "8f", 0.1343, 0.168, 0.5297], ["O", "8f", 0.1584, 0.0677, 0.343], ["O", "8f", 0.1643, 0.491, 0.1006], ["O", "8f", 0.1666, 0.4066, 0.3997], ["O", "8f", 0.1694, 0.2337, 0.7406], ["O", "8f", 0.1743, 0.2454, 0.9563]], "relaxed_in": "r²SCAN", "starting_structure": "a measured one from the Crystallography Open Database"}, "values": {"electron_mass_mₑ": 0.62, "electron_masses_by_direction_mₑ": {"at 12° from [101]": 0.57, "at 26° from [10−1]": 0.63, "along b": 0.66}, "electron_density_of_states_mass_mₑ": 0.61, "effective_density_of_conduction_states_at_300_K_per_cm3": 1.2e+19, "conduction_bottom_at": "Γ", "distance_to_the_next_conduction_band_eV": 0.88, "hole_mass_mₑ": 4.5, "hole_masses_by_direction_mₑ": {"along c": 2.0, "along b": 7.0, "normal to the bc plane": 26}, "hole_density_of_states_mass_mₑ": 4.8, "effective_density_of_valence_states_at_300_K_per_cm3": 2.6e+20, "valence_top_at": "zone-boundary point k = (1, 0, 0)", "distance_to_the_next_valence_band_eV": 0.02}, "ground_state": {"method": "r²SCAN", "program": "dft", "energy_above_hull_meV_per_atom": 1, "magnetic_order": "none"}, "run_times": {"this_property": ["r²SCAN single point with band energies, 5 runs (62 atoms, 12 k-points): from 18 s (bands at 25 k-points) to 2.3 min (bands at 320 k-points) on 16 vCPUs (AMD EPYC), summing to 7.7 min.", "BoltzTraP2, band interpolation and Boltzmann transport (62 atoms, 8 bands, 365 irreducible k-points): 3 s on 4 vCPUs (AMD EPYC).", "Together these used 2.1 vCPU-hours."]}}